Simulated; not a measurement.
{"material": "amorphous Ta₁O₁.₅₂N₀.₆₅ on 4H-SiC", "family": "amorphous insulators on GaN and silicon carbide", "design": {"channel": "4H-SiC", "host": "Ta", "guest": null, "share": 0.3, "nitrogen": 0.3}, "what": "one periodic stack of amorphous Ta₁O₁.₅₂N₀.₆₅ and 4H-SiC(0001), with two interfaces", "formula": "Ta30C120H24N22O54Si120", "method": "Quenched from the melt with the learned potential PET-MAD, and partly relaxed in r²SCAN with the channel's inner planes held. The barriers use this stack's line-up, HSE06 edges for the channel, and dielectric-dependent PBE0 edges for the vibrating glass. The channel is two mirrored halves, whose backs are capped with hydrogen and face each other across a gap.", "check_against_measurements": {"summary": "Barriers for holes were compared with 18 photoemission values from three groups, mostly of simple oxides on GaN. A change of insulator within one group's values was 0.63 eV off, against 1.03 eV for predicting no change, but among the metal oxides alone it was hardly better than predicting no change. Barriers for electrons failed the same check (1.6 eV off, no better than no change), and oxynitrides, the interface's own dipole and the other properties are unchecked.", "properties": {"barrier for holes": {"bar": "missed, with an error in a change of 0.63 eV, where 0.5 was allowed and predicting no change gives 1.03", "least_change_taken_as_resolved": "0.65 eV"}}, "failed": {"barrier for electrons": "an error in a change of 1.63 eV, against a bar of 0.50 and 1.60 for predicting no change"}}, "known_limit": "Against 12 measured cases on GaN and SiC, ten of this method's conduction edges were within about 0.8 eV, as often high as low. MgO's was about 3 eV too low, and that of an oxide of Al and Ti 1.5 eV too high. So a change in the barrier for electrons between insulators was no better than predicting none.", "caveats": ["By our own rule, a cell is partly crystallised if its cations' strongest Bragg peak is over half a perfect crystal's. Glassy ones have 0.15 to 0.4 of it, and some lie between.", "The hybrid's gaps of these glasses can miss those of real films by about 2 eV either way. Silica's is 9.9 eV against a measured 8.9 (Afanas'ev and Stesmans, 2000), and MgO's barriers on GaN are 2.3 eV for holes and 0.1 for electrons, against a measured 1.2 and 2.8 (Supardan and colleagues, 2019)."], "quench_ps": 13.8, "partly_crystallised": false, "strongest_bragg_peak_of_the_cations": 0.322, "barriers_ev": {"electrons": -0.429, "holes": 1.103}, "r2scan_gap_at_one_k_point_ev": 1.932, "largest_force_left_ev_angstrom": 0.179, "structure_from_learned_potential": {"lattice_angstrom": [[9.228, 5.328, 0.0], [-9.228, 5.328, 0.0], [0.0, 0.0, 44.349]], "sites_fractional": [["Si", 0.0011, 0.5026, 0.6175], ["Si", 0.164, 0.8308, 0.6205], ["Si", 0.0014, 0.0035, 0.619], ["Si", 0.1693, 0.3374, 0.6165], ["Si", 0.3325, 0.6726, 0.6181], ["Si", 0.3326, 0.17, 0.6157], ["Si", 0.5, 0.5031, 0.6178], ["Si", 0.6652, 0.8344, 0.6182], ["Si", 0.5023, 0.0047, 0.618], ["Si", 0.6643, 0.3353, 0.6173], ["Si", 0.8303, 0.6696, 0.6193], ["Si", 0.8375, 0.1704, 0.6181], ["C", 0.1657, 0.6687, 0.6033], ["C", 0.3317, 0.9998, 0.605], ["C", 0.166, 0.1685, 0.6027], ["C", 0.3348, 0.5053, 0.604], ["C", 0.5007, 0.8371, 0.6036], ["C", 0.5003, 0.3368, 0.6028], ["C", 0.6663, 0.669, 0.6036], ["C", 0.8329, 0.0012, 0.6045], ["C", 0.6695, 0.1706, 0.6041], ["C", 0.8327, 0.5029, 0.605], ["C", 0.9995, 0.8345, 0.6055], ["C", 0.0011, 0.3364, 0.6033], ["Si", 0.1666, 0.6672, 0.5612], ["Si", 0.3325, 0.999, 0.5617], ["Si", 0.1661, 0.1666, 0.5608], ["Si", 0.3337, 0.5013, 0.5612], ["Si", 0.5002, 0.8339, 0.5613], ["Si", 0.5002, 0.3342, 0.5607], ["Si", 0.6667, 0.6673, 0.5613], ["Si", 0.8331, 0.9999, 0.5616], ["Si", 0.6673, 0.1671, 0.5613], ["Si", 0.8332, 0.5008, 0.5616], ["Si", 0.9999, 0.8334, 0.5621], ["Si", 0.0001, 0.3338, 0.561], ["C", 0.1667, 0.5, 0.5471], ["C", 0.3333, 0.8333, 0.5471], ["C", 0.1667, 1.0, 0.5471], ["C", 0.3333, 0.3333, 0.5471], ["C", 0.5, 0.6667, 0.5471], ["C", 0.5, 0.1667, 0.5471], ["C", 0.6667, 0.5, 0.5471], ["C", 0.8333, 0.8333, 0.5471], ["C", 0.6667, 1.0, 0.5471], ["C", 0.8333, 0.3333, 0.5471], ["C", 0.0, 0.6667, 0.5471], ["C", 0.0, 0.1667, 0.5471], ["Si", 0.1667, 0.5, 0.5044], ["Si", 0.3333, 0.8333, 0.5044], ["Si", 0.1667, 1.0, 0.5044], ["Si", 0.3333, 0.3333, 0.5044], ["Si", 0.5, 0.6667, 0.5044], ["Si", 0.5, 0.1667, 0.5044], ["Si", 0.6667, 0.5, 0.5044], ["Si", 0.8333, 0.8333, 0.5044], ["Si", 0.6667, 1.0, 0.5044], ["Si", 0.8333, 0.3333, 0.5044], ["Si", 0.0, 0.6667, 0.5044], ["Si", 0.0, 0.1667, 0.5044], ["C", 0.1667, 0.6667, 0.4902], ["C", 0.3333, 0.0, 0.4902], ["C", 0.1667, 0.1667, 0.4902], ["C", 0.3333, 0.5, 0.4902], ["C", 0.5, 0.8333, 0.4902], ["C", 0.5, 0.3333, 0.4902], ["C", 0.6667, 0.6667, 0.4902], ["C", 0.8333, 0.0, 0.4902], ["C", 0.6667, 0.1667, 0.4902], ["C", 0.8333, 0.5, 0.4902], ["C", 0.0, 0.8333, 0.4902], ["C", 0.0, 0.3333, 0.4902], ["Si", 0.1667, 0.6667, 0.4476], ["Si", 0.3333, 0.0, 0.4476], ["Si", 0.1667, 0.1667, 0.4476], ["Si", 0.3333, 0.5, 0.4476], ["Si", 0.5, 0.8333, 0.4476], ["Si", 0.5, 0.3333, 0.4476], ["Si", 0.6667, 0.6667, 0.4476], ["Si", 0.8333, 0.0, 0.4476], ["Si", 0.6667, 0.1667, 0.4476], ["Si", 0.8333, 0.5, 0.4476], ["Si", 0.0, 0.8333, 0.4476], ["Si", 0.0, 0.3333, 0.4476], ["C", 1.0, 0.5, 0.4335], ["C", 0.1667, 0.8333, 0.4335], ["C", 0.0, 0.0, 0.4335], ["C", 0.1667, 0.3333, 0.4335], ["C", 0.3333, 0.6667, 0.4335], ["C", 0.3333, 0.1667, 0.4335], ["C", 0.5, 0.5, 0.4335], ["C", 0.6667, 0.8333, 0.4335], ["C", 0.5, 1.0, 0.4335], ["C", 0.6667, 0.3333, 0.4335], ["C", 0.8333, 0.6667, 0.4335], ["C", 0.8333, 0.1667, 0.4335], ["Si", 1.0, 0.5, 0.3908], ["Si", 0.1667, 0.8333, 0.3908], ["Si", 0.0, 0.0, 0.3908], ["Si", 0.1667, 0.3333, 0.3908], ["Si", 0.3333, 0.6667, 0.3908], ["Si", 0.3333, 0.1667, 0.3908], ["Si", 0.5, 0.5, 0.3908], ["Si", 0.6667, 0.8333, 0.3908], ["Si", 0.5, 1.0, 0.3908], ["Si", 0.6667, 0.3333, 0.3908], ["Si", 0.8333, 0.6667, 0.3908], ["Si", 0.8333, 0.1667, 0.3908], ["C", 0.1667, 0.6667, 0.3766], ["C", 0.3333, 0.0, 0.3766], ["C", 0.1667, 0.1667, 0.3766], ["C", 0.3333, 0.5, 0.3766], ["C", 0.5, 0.8333, 0.3766], ["C", 0.5, 0.3333, 0.3766], ["C", 0.6667, 0.6667, 0.3766], ["C", 0.8333, 0.0, 0.3766], ["C", 0.6667, 0.1667, 0.3766], ["C", 0.8333, 0.5, 0.3766], ["C", 0.0, 0.8333, 0.3766], ["C", 0.0, 0.3333, 0.3766], ["H", 0.1667, 0.6667, 0.3525], ["H", 0.3333, 0.0, 0.3525], ["H", 0.1667, 0.1667, 0.3525], ["H", 0.3333, 0.5, 0.3525], ["H", 0.5, 0.8333, 0.3525], ["H", 0.5, 0.3333, 0.3525], ["H", 0.6667, 0.6667, 0.3525], ["H", 0.8333, 0.0, 0.3525], ["H", 0.6667, 0.1667, 0.3525], ["H", 0.8333, 0.5, 0.3525], ["H", 0.0, 0.8333, 0.3525], ["H", 0.0, 0.3333, 0.3525], ["Si", 0.0025, 0.5013, 0.0018], ["Si", 0.1706, 0.8348, 0.0001], ["Si", 0.0036, 0.0044, 0.9993], ["Si", 0.163, 0.3313, 0.9983], ["Si", 0.335, 0.67, 0.9997], ["Si", 0.3374, 0.1702, 0.0004], ["Si", 0.4999, 0.505, 0.9988], ["Si", 0.6721, 0.8355, 0.9982], ["Si", 0.5015, 0.0028, 0.9988], ["Si", 0.6678, 0.3349, 0.0018], ["Si", 0.8383, 0.6715, 0.0012], ["Si", 0.8358, 0.1707, 0.9994], ["C", 0.1691, 0.6686, 0.0146], ["C", 0.3362, 0.0022, 0.0142], ["C", 0.1695, 0.169, 0.0137], ["C", 0.3314, 0.5004, 0.0129], ["C", 0.5044, 0.8366, 0.0129], ["C", 0.5023, 0.339, 0.014], ["C", 0.6684, 0.6686, 0.0139], ["C", 0.8352, 0.0031, 0.0133], ["C", 0.6678, 0.1669, 0.0141], ["C", 0.8348, 0.5024, 0.0147], ["C", 0.0051, 0.8382, 0.0142], ["C", 0.0003, 0.3334, 0.0149], ["Si", 0.1674, 0.6671, 0.057], ["Si", 0.3338, 0.0002, 0.0567], ["Si", 0.167, 0.167, 0.0564], ["Si", 0.3326, 0.4998, 0.0561], ["Si", 0.5012, 0.8342, 0.0561], ["Si", 0.5003, 0.3348, 0.0567], ["Si", 0.6666, 0.667, 0.0565], ["Si", 0.8334, 0.0005, 0.0562], ["Si", 0.6667, 0.166, 0.0567], ["Si", 0.8333, 0.5004, 0.0571], ["Si", 0.0013, 0.8347, 0.0567], ["Si", 0.0002, 0.3329, 0.0569], ["C", 0.1667, 0.5, 0.0708], ["C", 0.3333, 0.8333, 0.0708], ["C", 0.1667, 1.0, 0.0708], ["C", 0.3333, 0.3333, 0.0708], ["C", 0.5, 0.6667, 0.0708], ["C", 0.5, 0.1667, 0.0708], ["C", 0.6667, 0.5, 0.0708], ["C", 0.8333, 0.8333, 0.0708], ["C", 0.6667, 1.0, 0.0708], ["C", 0.8333, 0.3333, 0.0708], ["C", 0.0, 0.6667, 0.0708], ["C", 0.0, 0.1667, 0.0708], ["Si", 0.1667, 0.5, 0.1135], ["Si", 0.3333, 0.8333, 0.1135], ["Si", 0.1667, 1.0, 0.1135], ["Si", 0.3333, 0.3333, 0.1135], ["Si", 0.5, 0.6667, 0.1135], ["Si", 0.5, 0.1667, 0.1135], ["Si", 0.6667, 0.5, 0.1135], ["Si", 0.8333, 0.8333, 0.1135], ["Si", 0.6667, 1.0, 0.1135], ["Si", 0.8333, 0.3333, 0.1135], ["Si", 0.0, 0.6667, 0.1135], ["Si", 0.0, 0.1667, 0.1135], ["C", 0.1667, 0.6667, 0.1278], ["C", 0.3333, 0.0, 0.1278], ["C", 0.1667, 0.1667, 0.1278], ["C", 0.3333, 0.5, 0.1278], ["C", 0.5, 0.8333, 0.1278], ["C", 0.5, 0.3333, 0.1278], ["C", 0.6667, 0.6667, 0.1278], ["C", 0.8333, 0.0, 0.1278], ["C", 0.6667, 0.1667, 0.1278], ["C", 0.8333, 0.5, 0.1278], ["C", 0.0, 0.8333, 0.1278], ["C", 0.0, 0.3333, 0.1278], ["Si", 0.1667, 0.6667, 0.1703], ["Si", 0.3333, 0.0, 0.1703], ["Si", 0.1667, 0.1667, 0.1703], ["Si", 0.3333, 0.5, 0.1703], ["Si", 0.5, 0.8333, 0.1703], ["Si", 0.5, 0.3333, 0.1703], ["Si", 0.6667, 0.6667, 0.1703], ["Si", 0.8333, 0.0, 0.1703], ["Si", 0.6667, 0.1667, 0.1703], ["Si", 0.8333, 0.5, 0.1703], ["Si", 0.0, 0.8333, 0.1703], ["Si", 0.0, 0.3333, 0.1703], ["C", 1.0, 0.5, 0.1844], ["C", 0.1667, 0.8333, 0.1844], ["C", 0.0, 0.0, 0.1844], ["C", 0.1667, 0.3333, 0.1844], ["C", 0.3333, 0.6667, 0.1844], ["C", 0.3333, 0.1667, 0.1844], ["C", 0.5, 0.5, 0.1844], ["C", 0.6667, 0.8333, 0.1844], ["C", 0.5, 1.0, 0.1844], ["C", 0.6667, 0.3333, 0.1844], ["C", 0.8333, 0.6667, 0.1844], ["C", 0.8333, 0.1667, 0.1844], ["Si", 1.0, 0.5, 0.2271], ["Si", 0.1667, 0.8333, 0.2271], ["Si", 0.0, 0.0, 0.2271], ["Si", 0.1667, 0.3333, 0.2271], ["Si", 0.3333, 0.6667, 0.2271], ["Si", 0.3333, 0.1667, 0.2271], ["Si", 0.5, 0.5, 0.2271], ["Si", 0.6667, 0.8333, 0.2271], ["Si", 0.5, 1.0, 0.2271], ["Si", 0.6667, 0.3333, 0.2271], ["Si", 0.8333, 0.6667, 0.2271], ["Si", 0.8333, 0.1667, 0.2271], ["C", 0.1667, 0.6667, 0.2413], ["C", 0.3333, 0.0, 0.2413], ["C", 0.1667, 0.1667, 0.2413], ["C", 0.3333, 0.5, 0.2413], ["C", 0.5, 0.8333, 0.2413], ["C", 0.5, 0.3333, 0.2413], ["C", 0.6667, 0.6667, 0.2413], ["C", 0.8333, 0.0, 0.2413], ["C", 0.6667, 0.1667, 0.2413], ["C", 0.8333, 0.5, 0.2413], ["C", 0.0, 0.8333, 0.2413], ["C", 0.0, 0.3333, 0.2413], ["H", 0.1667, 0.6667, 0.2654], ["H", 0.3333, 0.0, 0.2654], ["H", 0.1667, 0.1667, 0.2654], ["H", 0.3333, 0.5, 0.2654], ["H", 0.5, 0.8333, 0.2654], ["H", 0.5, 0.3333, 0.2654], ["H", 0.6667, 0.6667, 0.2654], ["H", 0.8333, 0.0, 0.2654], ["H", 0.6667, 0.1667, 0.2654], ["H", 0.8333, 0.5, 0.2654], ["H", 0.0, 0.8333, 0.2654], ["H", 0.0, 0.3333, 0.2654], ["O", 0.9921, 0.4898, 0.9655], ["Ta", 0.9946, 0.1608, 0.9317], ["O", 0.6595, 0.9732, 0.8177], ["Ta", 0.5074, 0.5424, 0.8382], ["N", 0.3844, 0.488, 0.7572], ["O", 0.8571, 0.6944, 0.9648], ["O", 0.8472, 0.2448, 0.8394], ["Ta", 0.9824, 0.7979, 0.8077], ["N", 0.0059, 0.0272, 0.6572], ["O", 0.3961, 0.5459, 0.8741], ["Ta", 0.1442, 0.6429, 0.6829], ["N", 0.3886, 0.628, 0.8144], ["O", 0.779, 0.2907, 0.7076], ["N", 0.6812, 0.822, 0.9591], ["N", 0.3505, 0.0125, 0.9126], ["O", 0.8615, 0.1844, 0.6552], ["O", 0.8556, 0.5345, 0.9222], ["Ta", 0.194, 0.0366, 0.8955], ["N", 0.3298, 0.6954, 0.6566], ["Ta", 0.9667, 0.5455, 0.7555], ["Ta", 0.6593, 0.6639, 0.6823], ["Ta", 0.6876, 0.4568, 0.8962], ["N", 0.5027, 0.5004, 0.6567], ["N", 0.8707, 0.8152, 0.7777], ["O", 0.6491, 0.3242, 0.6547], ["Ta", 0.4665, 0.8378, 0.8109], ["N", 0.6766, 0.2681, 0.9082], ["Ta", 0.865, 0.1099, 0.8134], ["Ta", 0.7888, 0.1703, 0.7406], ["O", 0.3833, 0.8309, 0.8498], ["Ta", 0.0186, 0.1801, 0.6772], ["Ta", 0.55, 0.6786, 0.933], ["N", 0.6471, 0.8171, 0.6576], ["O", 0.5028, 0.6904, 0.7064], ["O", 0.1901, 0.6955, 0.9046], ["Ta", 0.8501, 0.3632, 0.9367], ["Ta", 0.5736, 0.4732, 0.7594], ["N", 0.4541, 0.1915, 0.7067], ["O", 0.4951, 0.3505, 0.9153], ["O", 0.8423, 0.1861, 0.9617], ["O", 0.237, 0.2565, 0.706], ["N", 0.5204, 0.0153, 0.6568], ["O", 0.4725, 0.7986, 0.7633], ["O", 0.1558, 0.9719, 0.8079], ["O", 0.9108, 0.3478, 0.7603], ["O", 0.6684, 0.3193, 0.9648], ["Ta", 0.8883, 0.9307, 0.7443], ["O", 0.0105, 0.5108, 0.6547], ["N", 0.8423, 0.0612, 0.7695], ["O", 0.281, 0.9766, 0.7458], ["O", 0.1351, 0.3069, 0.9622], ["O", 0.6515, 0.7537, 0.8503], ["Ta", 0.4444, 0.9529, 0.749], ["N", 0.456, 0.7739, 0.9105], ["O", 0.1637, 0.1818, 0.9113], ["N", 0.952, 0.026, 0.8373], ["O", 0.7756, 0.5113, 0.7544], ["O", 0.7748, 0.7873, 0.7161], ["O", 0.0687, 0.2762, 0.8064], ["O", 0.3609, 0.1805, 0.9642], ["Ta", 0.3278, 0.61, 0.7329], ["O", 0.1527, 0.8062, 0.6571], ["Ta", 0.605, 0.1835, 0.6856], ["N", 0.9674, 0.3202, 0.9083], ["O", 0.8455, 0.4821, 0.8663], ["O", 0.0739, 0.005, 0.7289], ["O", 0.3366, 0.7995, 0.7135], ["Ta", 0.321, 0.674, 0.8767], ["O", 0.4941, 0.5218, 0.9619], ["O", 0.135, 0.5184, 0.8562], ["O", 0.3854, 0.9352, 0.7922], ["O", 0.3389, 0.1904, 0.6522], ["O", 0.5706, 0.4877, 0.7121], ["Ta", 0.4131, 0.3275, 0.6834], ["N", 0.9895, 0.0064, 0.9606], ["N", 0.333, 0.3577, 0.8222], ["O", 0.345, 0.6888, 0.9628], ["O", 0.2406, 0.1099, 0.8566], ["O", 0.6061, 0.5511, 0.7985], ["O", 0.8999, 0.7493, 0.8459], ["O", 0.8066, 0.6676, 0.6565], ["Ta", 0.8324, 0.8607, 0.8708], ["O", 0.8959, 0.1074, 0.7135], ["N", 0.1825, 0.5066, 0.705], ["O", 0.5978, 0.011, 0.7129], ["Ta", 0.262, 0.4554, 0.7928], ["O", 0.4923, 0.0075, 0.9612], ["O", 0.1783, 0.5563, 0.7667], ["Ta", 0.1711, 0.1572, 0.82], ["Ta", 0.495, 0.8388, 0.6785], ["O", 0.1865, 0.8283, 0.9634], ["O", 0.0176, 0.6526, 0.7919], ["Ta", 0.2711, 0.1449, 0.7399], ["O", 0.5985, 0.4578, 0.8584], ["O", 0.4659, 0.2796, 0.7626], ["O", 0.1686, 0.3361, 0.6534], ["O", 0.1966, 0.1802, 0.775], ["O", 0.0331, 0.6472, 0.7193], ["N", 0.8567, 0.9926, 0.9054], ["N", 0.7006, 0.6786, 0.9074], ["Ta", 0.8754, 0.8325, 0.9353], ["Ta", 0.4981, 0.1901, 0.9338], ["N", 0.0088, 0.8682, 0.8996], ["Ta", 0.322, 0.8251, 0.9341], ["Ta", 0.9481, 0.3883, 0.8685], ["O", 0.6138, 0.1248, 0.7618]]}, "structure_after_r2scan": {"lattice_angstrom": [[9.228, 5.328, 0.0], [-9.228, 5.328, 0.0], [0.0, 0.0, 44.349]], "sites_fractional": [["Si", 0.0002, 0.5006, 0.6175], ["Si", 0.1632, 0.8289, 0.6205], ["Si", 0.0004, 0.002, 0.6188], ["Si", 0.1679, 0.3349, 0.6165], ["Si", 0.3311, 0.6705, 0.618], ["Si", 0.3317, 0.1679, 0.6154], ["Si", 0.4988, 0.5004, 0.6174], ["Si", 0.6641, 0.8317, 0.6181], ["Si", 0.5019, 0.0029, 0.618], ["Si", 0.6638, 0.333, 0.617], ["Si", 0.8299, 0.6676, 0.6188], ["Si", 0.8364, 0.1686, 0.6176], ["C", 0.1646, 0.6668, 0.6034], ["C", 0.3311, 0.9981, 0.605], ["C", 0.1653, 0.1669, 0.6026], ["C", 0.3334, 0.5033, 0.604], ["C", 0.4997, 0.8352, 0.6036], ["C", 0.4998, 0.3344, 0.6026], ["C", 0.6656, 0.6669, 0.6034], ["C", 0.8319, 0.9994, 0.6044], ["C", 0.6689, 0.169, 0.6039], ["C", 0.8321, 0.501, 0.605], ["C", 0.9991, 0.8334, 0.6055], ["C", 0.0005, 0.3349, 0.6033], ["Si", 0.1664, 0.6668, 0.5612], ["Si", 0.3324, 0.9986, 0.5617], ["Si", 0.1659, 0.1663, 0.5607], ["Si", 0.3334, 0.5009, 0.5612], ["Si", 0.4999, 0.8335, 0.5612], ["Si", 0.5002, 0.3339, 0.5606], ["Si", 0.6665, 0.6668, 0.5611], ["Si", 0.8328, 0.9995, 0.5615], ["Si", 0.6672, 0.1668, 0.5612], ["Si", 0.8331, 0.5004, 0.5615], ["Si", 0.9999, 0.8333, 0.562], ["Si", 0.0001, 0.3337, 0.561], ["C", 0.1667, 0.5, 0.5471], ["C", 0.3333, 0.8333, 0.5471], ["C", 0.1667, 1.0, 0.5471], ["C", 0.3333, 0.3333, 0.5471], ["C", 0.5, 0.6667, 0.5471], ["C", 0.5, 0.1667, 0.5471], ["C", 0.6667, 0.5, 0.5471], ["C", 0.8333, 0.8333, 0.5471], ["C", 0.6667, 1.0, 0.5471], ["C", 0.8333, 0.3333, 0.5471], ["C", 0.0, 0.6667, 0.5471], ["C", 0.0, 0.1667, 0.5471], ["Si", 0.1667, 0.5, 0.5044], ["Si", 0.3333, 0.8333, 0.5044], ["Si", 0.1667, 1.0, 0.5044], ["Si", 0.3333, 0.3333, 0.5044], ["Si", 0.5, 0.6667, 0.5044], ["Si", 0.5, 0.1667, 0.5044], ["Si", 0.6667, 0.5, 0.5044], ["Si", 0.8333, 0.8333, 0.5044], ["Si", 0.6667, 1.0, 0.5044], ["Si", 0.8333, 0.3333, 0.5044], ["Si", 0.0, 0.6667, 0.5044], ["Si", 0.0, 0.1667, 0.5044], ["C", 0.1667, 0.6667, 0.4902], ["C", 0.3333, 0.0, 0.4902], ["C", 0.1667, 0.1667, 0.4902], ["C", 0.3333, 0.5, 0.4902], ["C", 0.5, 0.8333, 0.4902], ["C", 0.5, 0.3333, 0.4902], ["C", 0.6667, 0.6667, 0.4902], ["C", 0.8333, 0.0, 0.4902], ["C", 0.6667, 0.1667, 0.4902], ["C", 0.8333, 0.5, 0.4902], ["C", 0.0, 0.8333, 0.4902], ["C", 0.0, 0.3333, 0.4902], ["Si", 0.1667, 0.6667, 0.4476], ["Si", 0.3333, 0.0, 0.4476], ["Si", 0.1667, 0.1667, 0.4476], ["Si", 0.3333, 0.5, 0.4476], ["Si", 0.5, 0.8333, 0.4476], ["Si", 0.5, 0.3333, 0.4476], ["Si", 0.6667, 0.6667, 0.4476], ["Si", 0.8333, 0.0, 0.4476], ["Si", 0.6667, 0.1667, 0.4476], ["Si", 0.8333, 0.5, 0.4476], ["Si", 0.0, 0.8333, 0.4476], ["Si", 0.0, 0.3333, 0.4476], ["C", 1.0, 0.5, 0.4335], ["C", 0.1667, 0.8333, 0.4335], ["C", 0.0, 0.0, 0.4335], ["C", 0.1667, 0.3333, 0.4335], ["C", 0.3333, 0.6667, 0.4335], ["C", 0.3333, 0.1667, 0.4335], ["C", 0.5, 0.5, 0.4335], ["C", 0.6667, 0.8333, 0.4335], ["C", 0.5, 1.0, 0.4335], ["C", 0.6667, 0.3333, 0.4335], ["C", 0.8333, 0.6667, 0.4335], ["C", 0.8333, 0.1667, 0.4335], ["Si", 1.0, 0.5, 0.3908], ["Si", 0.1667, 0.8333, 0.3908], ["Si", 0.0, 0.0, 0.3908], ["Si", 0.1667, 0.3333, 0.3908], ["Si", 0.3333, 0.6667, 0.3908], ["Si", 0.3333, 0.1667, 0.3908], ["Si", 0.5, 0.5, 0.3908], ["Si", 0.6667, 0.8333, 0.3908], ["Si", 0.5, 1.0, 0.3908], ["Si", 0.6667, 0.3333, 0.3908], ["Si", 0.8333, 0.6667, 0.3908], ["Si", 0.8333, 0.1667, 0.3908], ["C", 0.1667, 0.6667, 0.3766], ["C", 0.3333, 0.0, 0.3766], ["C", 0.1667, 0.1667, 0.3766], ["C", 0.3333, 0.5, 0.3766], ["C", 0.5, 0.8333, 0.3766], ["C", 0.5, 0.3333, 0.3766], ["C", 0.6667, 0.6667, 0.3766], ["C", 0.8333, 0.0, 0.3766], ["C", 0.6667, 0.1667, 0.3766], ["C", 0.8333, 0.5, 0.3766], ["C", 0.0, 0.8333, 0.3766], ["C", 0.0, 0.3333, 0.3766], ["H", 0.1667, 0.6667, 0.3525], ["H", 0.3333, 0.0, 0.3525], ["H", 0.1667, 0.1667, 0.3525], ["H", 0.3333, 0.5, 0.3525], ["H", 0.5, 0.8333, 0.3525], ["H", 0.5, 0.3333, 0.3525], ["H", 0.6667, 0.6667, 0.3525], ["H", 0.8333, 0.0, 0.3525], ["H", 0.6667, 0.1667, 0.3525], ["H", 0.8333, 0.5, 0.3525], ["H", 0.0, 0.8333, 0.3525], ["H", 0.0, 0.3333, 0.3525], ["Si", 0.0002, 0.4975, 0.0019], ["Si", 0.1683, 0.8306, 0.0005], ["Si", 0.0008, 0.9998, 0.9999], ["Si", 0.161, 0.3268, 0.9982], ["Si", 0.3329, 0.666, 0.0002], ["Si", 0.3352, 0.1663, 0.0007], ["Si", 0.4982, 0.5009, 0.9991], ["Si", 0.6698, 0.8315, 0.9986], ["Si", 0.4989, 0.9986, 0.9992], ["Si", 0.6659, 0.3307, 0.002], ["Si", 0.8354, 0.6663, 0.0017], ["Si", 0.8338, 0.1664, 0.9999], ["C", 0.1668, 0.6646, 0.0148], ["C", 0.334, 0.9987, 0.0144], ["C", 0.1677, 0.1654, 0.0137], ["C", 0.3295, 0.4966, 0.0128], ["C", 0.5024, 0.8332, 0.0131], ["C", 0.5008, 0.3355, 0.014], ["C", 0.6665, 0.6651, 0.0141], ["C", 0.8332, 0.9995, 0.0135], ["C", 0.666, 0.1633, 0.0142], ["C", 0.8328, 0.4985, 0.0148], ["C", 0.0027, 0.834, 0.0143], ["C", 0.9993, 0.3304, 0.0148], ["Si", 0.1668, 0.6662, 0.057], ["Si", 0.3334, 0.9996, 0.0567], ["Si", 0.1666, 0.1663, 0.0564], ["Si", 0.3319, 0.4988, 0.0561], ["Si", 0.5009, 0.8337, 0.0562], ["Si", 0.5002, 0.3343, 0.0567], ["Si", 0.6661, 0.6663, 0.0566], ["Si", 0.8329, 0.9998, 0.0564], ["Si", 0.6664, 0.1653, 0.0568], ["Si", 0.8329, 0.4997, 0.0572], ["Si", 0.001, 0.8341, 0.0568], ["Si", 0.0, 0.3324, 0.0569], ["C", 0.1667, 0.5, 0.0708], ["C", 0.3333, 0.8333, 0.0708], ["C", 0.1667, 1.0, 0.0708], ["C", 0.3333, 0.3333, 0.0708], ["C", 0.5, 0.6667, 0.0708], ["C", 0.5, 0.1667, 0.0708], ["C", 0.6667, 0.5, 0.0708], ["C", 0.8333, 0.8333, 0.0708], ["C", 0.6667, 1.0, 0.0708], ["C", 0.8333, 0.3333, 0.0708], ["C", 0.0, 0.6667, 0.0708], ["C", 0.0, 0.1667, 0.0708], ["Si", 0.1667, 0.5, 0.1135], ["Si", 0.3333, 0.8333, 0.1135], ["Si", 0.1667, 1.0, 0.1135], ["Si", 0.3333, 0.3333, 0.1135], ["Si", 0.5, 0.6667, 0.1135], ["Si", 0.5, 0.1667, 0.1135], ["Si", 0.6667, 0.5, 0.1135], ["Si", 0.8333, 0.8333, 0.1135], ["Si", 0.6667, 1.0, 0.1135], ["Si", 0.8333, 0.3333, 0.1135], ["Si", 0.0, 0.6667, 0.1135], ["Si", 0.0, 0.1667, 0.1135], ["C", 0.1667, 0.6667, 0.1278], ["C", 0.3333, 0.0, 0.1278], ["C", 0.1667, 0.1667, 0.1278], ["C", 0.3333, 0.5, 0.1278], ["C", 0.5, 0.8333, 0.1278], ["C", 0.5, 0.3333, 0.1278], ["C", 0.6667, 0.6667, 0.1278], ["C", 0.8333, 0.0, 0.1278], ["C", 0.6667, 0.1667, 0.1278], ["C", 0.8333, 0.5, 0.1278], ["C", 0.0, 0.8333, 0.1278], ["C", 0.0, 0.3333, 0.1278], ["Si", 0.1667, 0.6667, 0.1703], ["Si", 0.3333, 0.0, 0.1703], ["Si", 0.1667, 0.1667, 0.1703], ["Si", 0.3333, 0.5, 0.1703], ["Si", 0.5, 0.8333, 0.1703], ["Si", 0.5, 0.3333, 0.1703], ["Si", 0.6667, 0.6667, 0.1703], ["Si", 0.8333, 0.0, 0.1703], ["Si", 0.6667, 0.1667, 0.1703], ["Si", 0.8333, 0.5, 0.1703], ["Si", 0.0, 0.8333, 0.1703], ["Si", 0.0, 0.3333, 0.1703], ["C", 1.0, 0.5, 0.1844], ["C", 0.1667, 0.8333, 0.1844], ["C", 0.0, 0.0, 0.1844], ["C", 0.1667, 0.3333, 0.1844], ["C", 0.3333, 0.6667, 0.1844], ["C", 0.3333, 0.1667, 0.1844], ["C", 0.5, 0.5, 0.1844], ["C", 0.6667, 0.8333, 0.1844], ["C", 0.5, 1.0, 0.1844], ["C", 0.6667, 0.3333, 0.1844], ["C", 0.8333, 0.6667, 0.1844], ["C", 0.8333, 0.1667, 0.1844], ["Si", 1.0, 0.5, 0.2271], ["Si", 0.1667, 0.8333, 0.2271], ["Si", 0.0, 0.0, 0.2271], ["Si", 0.1667, 0.3333, 0.2271], ["Si", 0.3333, 0.6667, 0.2271], ["Si", 0.3333, 0.1667, 0.2271], ["Si", 0.5, 0.5, 0.2271], ["Si", 0.6667, 0.8333, 0.2271], ["Si", 0.5, 1.0, 0.2271], ["Si", 0.6667, 0.3333, 0.2271], ["Si", 0.8333, 0.6667, 0.2271], ["Si", 0.8333, 0.1667, 0.2271], ["C", 0.1667, 0.6667, 0.2413], ["C", 0.3333, 0.0, 0.2413], ["C", 0.1667, 0.1667, 0.2413], ["C", 0.3333, 0.5, 0.2413], ["C", 0.5, 0.8333, 0.2413], ["C", 0.5, 0.3333, 0.2413], ["C", 0.6667, 0.6667, 0.2413], ["C", 0.8333, 0.0, 0.2413], ["C", 0.6667, 0.1667, 0.2413], ["C", 0.8333, 0.5, 0.2413], ["C", 0.0, 0.8333, 0.2413], ["C", 0.0, 0.3333, 0.2413], ["H", 0.1667, 0.6667, 0.2654], ["H", 0.3333, 0.0, 0.2654], ["H", 0.1667, 0.1667, 0.2654], ["H", 0.3333, 0.5, 0.2654], ["H", 0.5, 0.8333, 0.2654], ["H", 0.5, 0.3333, 0.2654], ["H", 0.6667, 0.6667, 0.2654], ["H", 0.8333, 0.0, 0.2654], ["H", 0.6667, 0.1667, 0.2654], ["H", 0.8333, 0.5, 0.2654], ["H", 0.0, 0.8333, 0.2654], ["H", 0.0, 0.3333, 0.2654], ["O", 0.9884, 0.4837, 0.9655], ["Ta", 0.9937, 0.1536, 0.9315], ["O", 0.6514, 0.9468, 0.8161], ["Ta", 0.4949, 0.5217, 0.8378], ["N", 0.387, 0.4774, 0.7551], ["O", 0.8507, 0.682, 0.9651], ["O", 0.8402, 0.2122, 0.8414], ["Ta", 0.9698, 0.8, 0.808], ["N", 0.0031, 0.0244, 0.6572], ["O", 0.3885, 0.53, 0.8747], ["Ta", 0.1419, 0.6385, 0.6829], ["N", 0.3793, 0.6012, 0.8124], ["O", 0.7792, 0.2819, 0.7075], ["N", 0.6781, 0.817, 0.9592], ["N", 0.3435, 0.0012, 0.9128], ["O", 0.8585, 0.181, 0.6549], ["O", 0.8475, 0.5201, 0.9214], ["Ta", 0.1858, 0.0217, 0.8951], ["N", 0.329, 0.6941, 0.6568], ["Ta", 0.9651, 0.5403, 0.7568], ["Ta", 0.6595, 0.6572, 0.6817], ["Ta", 0.6799, 0.4341, 0.8954], ["N", 0.5011, 0.4953, 0.6563], ["N", 0.8524, 0.7986, 0.7769], ["O", 0.6482, 0.3197, 0.6545], ["Ta", 0.4569, 0.8099, 0.8106], ["N", 0.67, 0.2497, 0.9091], ["Ta", 0.8547, 0.0844, 0.8128], ["Ta", 0.7854, 0.1642, 0.7411], ["O", 0.3765, 0.8083, 0.8497], ["Ta", 0.013, 0.175, 0.677], ["Ta", 0.5483, 0.6728, 0.9336], ["N", 0.6441, 0.8108, 0.6573], ["O", 0.5025, 0.6842, 0.7057], ["O", 0.1847, 0.6849, 0.9055], ["Ta", 0.8459, 0.3528, 0.9374], ["Ta", 0.5747, 0.4663, 0.759], ["N", 0.453, 0.1917, 0.7059], ["O", 0.4901, 0.3367, 0.9153], ["O", 0.8389, 0.1771, 0.9619], ["O", 0.2315, 0.247, 0.706], ["N", 0.5224, 0.0117, 0.6568], ["O", 0.4732, 0.7833, 0.7628], ["O", 0.153, 0.967, 0.8015], ["O", 0.9028, 0.3391, 0.762], ["O", 0.6659, 0.313, 0.9649], ["Ta", 0.8855, 0.9218, 0.7435], ["O", 0.0085, 0.5065, 0.6548], ["N", 0.8418, 0.0537, 0.7688], ["O", 0.2905, 0.9794, 0.7456], ["O", 0.1327, 0.2987, 0.962], ["O", 0.6385, 0.7345, 0.85], ["Ta", 0.4421, 0.939, 0.75], ["N", 0.4508, 0.7637, 0.9109], ["O", 0.1595, 0.1712, 0.9102], ["N", 0.9467, 0.9933, 0.8328], ["O", 0.7755, 0.5041, 0.7538], ["O", 0.7791, 0.7808, 0.7144], ["O", 0.0604, 0.2561, 0.8074], ["O", 0.3557, 0.1727, 0.9644], ["Ta", 0.3287, 0.6013, 0.7322], ["O", 0.1519, 0.8026, 0.6571], ["Ta", 0.6046, 0.1797, 0.6853], ["N", 0.9613, 0.3068, 0.9089], ["O", 0.8319, 0.4536, 0.865], ["O", 0.0761, 0.9976, 0.732], ["O", 0.3341, 0.7899, 0.7141], ["Ta", 0.313, 0.6566, 0.8776], ["O", 0.4931, 0.5159, 0.962], ["O", 0.1267, 0.5023, 0.8575], ["O", 0.3714, 0.9052, 0.7921], ["O", 0.3359, 0.186, 0.652], ["O", 0.5728, 0.4834, 0.711], ["Ta", 0.4079, 0.3239, 0.6828], ["N", 0.9859, 0.9978, 0.961], ["N", 0.3254, 0.3383, 0.8232], ["O", 0.3416, 0.6817, 0.9633], ["O", 0.2252, 0.0794, 0.8552], ["O", 0.5997, 0.534, 0.7987], ["O", 0.8901, 0.7303, 0.8468], ["O", 0.8071, 0.6639, 0.656], ["Ta", 0.8126, 0.824, 0.873], ["O", 0.892, 0.0975, 0.7137], ["N", 0.1852, 0.5022, 0.7035], ["O", 0.5917, 0.005, 0.7131], ["Ta", 0.2536, 0.4252, 0.7899], ["O", 0.4885, 0.0008, 0.9614], ["O", 0.1749, 0.536, 0.7663], ["Ta", 0.1639, 0.1384, 0.8189], ["Ta", 0.4951, 0.8352, 0.6785], ["O", 0.1821, 0.8215, 0.9637], ["O", 0.0122, 0.6553, 0.7919], ["Ta", 0.2761, 0.1444, 0.7396], ["O", 0.5883, 0.4388, 0.8585], ["O", 0.4685, 0.2718, 0.7628], ["O", 0.1656, 0.3304, 0.6535], ["O", 0.204, 0.2008, 0.7736], ["O", 0.035, 0.639, 0.7205], ["N", 0.858, 0.9795, 0.9051], ["N", 0.699, 0.6714, 0.9069], ["Ta", 0.8787, 0.8251, 0.9364], ["Ta", 0.4908, 0.1762, 0.9345], ["N", 0.0061, 0.85, 0.9011], ["Ta", 0.3158, 0.8151, 0.9344], ["Ta", 0.9402, 0.3661, 0.8682], ["O", 0.611, 0.1094, 0.7634]]}, "definitions": "The barrier for holes is the channel's valence edge less the insulator's, and that for electrons is the insulator's conduction edge less the channel's. By our own rule, the glass's valence edge passes over one filled level for every 20 anions, which in oxides usually puts it 0.2 to 0.7 eV under the highest, and with nitrogen can put it further. Its conduction edge passes over up to as many empty levels that are spread over fewer than ten atoms.", "run_times": ["r²SCAN and HSE06 on the channel's crystal (8 atoms): 8 s on 16 vCPUs (Intel Xeon).", "melt, quench and vibrations of the glass with PET-MAD, 6 runs (98 atoms): 1,614 to 2,679 s each on 4 vCPUs (AMD EPYC).", "r²SCAN relaxation of the glass in the DFT code, 6 runs (98 atoms): 198 to 735 s each on 16 vCPUs (AMD EPYC, Intel Xeon).", "levels of the glass in the DFT code, once with HSE06 and twice with dielectric-dependent PBE0, 6 runs (98 atoms): 195 to 745 s each on 16 vCPUs (AMD EPYC, Intel Xeon).", "melt and quench of the insulator on the channel with PET-MAD, 10 runs (274 atoms): 684 to 1,624 s each on 16 vCPUs (AMD EPYC, Intel Xeon).", "r²SCAN relaxation of the stack in the DFT code, 10 runs (370 atoms): 190 to 437 s each on 16 vCPUs (AMD EPYC, Intel Xeon)."]}